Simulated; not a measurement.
{"formula": "CsRbNaBP2", "space_group": "C2/m", "property": "spin–orbit splittings at the band edges", "method": {"name": "r²SCAN with spin–orbit coupling", "program": "dft", "known_error": "In our tests on 11 semiconductors with no atom heavier than tellurium, r²SCAN's split-off energies were typically 5% under the measured ones (in Carrier and Wei, arXiv:cond-mat/0403409), while its gaps are usually too narrow, and its spin splittings have had only one test against measurement (Sakano et al., arXiv:1205.3005)."}, "notes": ["The bands, and so the gap, were made self-consistent with spin–orbit coupling, with no atom moved.", "The crystal has an inversion, which with time reversal keeps every level twofold, so no band's spins are split.", "Coordinates of k are in the reciprocal axes of the conventional cell.", "The remaining notes are on the crystal's structure and ground state.", "The gap in r²SCAN+rVV10 is typically 20 to 30% too narrow, by our tests."], "values": {"r²SCAN_gap_without_the_coupling_eV": 2.06, "r²SCAN_gap_with_the_coupling_eV": 2.06, "valence_top_at": "zone-boundary point k = (1, 0, 0)", "conduction_bottom_at": "zone-boundary point k = (0.5, 0.5, 0)", "valence_spin_splitting_meV": 0, "valence_spin_splitting_coefficient_α_eV_Å": 0, "conduction_spin_splitting_meV": 0, "conduction_spin_splitting_coefficient_α_eV_Å": 0}, "structure": {"cell": {"a": 12.699, "b": 5.161, "c": 12.533, "beta": 118.58}, "sites": [["Cs", "4i", 0.3102, 0, 0.4065], ["Rb", "4i", 0.4983, 0, 0.8286], ["Na", "4i", 0.2162, 0, 0.8748], ["B", "2a", 0, 0, 0], ["B", "2c", 0, 0, 0.5], ["P", "4i", -0.0011, 0, 0.3582], ["P", "4i", 0.1591, 0, 0.0765]], "relaxed_in": "r²SCAN+rVV10", "starting_structure": "a calculated one from the Open Quantum Materials Database"}, "ground_state": {"method": "r²SCAN+rVV10", "program": "dft", "energy_above_hull_meV_per_atom": 6, "magnetic_order": "none"}, "notes_on_the_results": {"notes": ["Without the coupling, neither edge is a threefold level that lies clear of the other bands, so no split-off energy is given."]}, "run_times": {"this_property": ["r²SCAN single point, 2 runs (12 atoms): 11 s (30 k-points) and 21 s (120 k-points) on 4 vCPUs (Intel Xeon).", "r²SCAN single point with band energies (12 atoms, 30 k-points, bands at 78 k-points): 15 s on 16 vCPUs (Intel Xeon).", "r²SCAN single point with band energies (12 atoms, 30 k-points, bands at 23 k-points): 26 s on 4 vCPUs (Intel Xeon).", "r²SCAN+SOC single point with band energies (12 atoms, 30 k-points, with a search for the band edges over many further k-points): 20 s on 16 vCPUs (Intel Xeon).", "Together these used 13 vCPU-minutes."]}}